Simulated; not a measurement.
{"film": "amorphous In–Ga–Zn oxide (In:Ga:Zn = 4:1:1)", "defect": "one added H", "method": "Plane-wave PAW DFT in VASP 6.6.1, with the potentials In_d, Ga_d_GW, Zn, O and H, at 450 eV, in a periodic amorphous cell of about 72 metal atoms, made self-consistent at the one k-point (¼, ¼, ¼). Each run begins with a rough one in PBEsol, which in a charged cell gives a BRMIX warning, as it starts from neutral atoms. Every run is a single point at a structure that r²SCAN relaxed in our DFT code, in a cell that a learned potential had quenched. A defect's structure is a minimum from a search about one site. It needn't be the lowest there, nor its charge the stable one. The cell has one defect for about 100 O, and a uniform background cancels any charge. Its O are matched to the perfect film's by the least movement, which also names any vacant site, and a distance from the defect is from the nearest of that site and its H. r²SCAN and LAK are meta-GGAs, and HSE06 is a screened hybrid. A shift is a core electron's binding energy, as XPS sees it, less its element's mean in the perfect cell. An initial-state shift has no hole, and is that of the depth of r²SCAN's 1s level, for the metals too. A shift with the hole comes from the cost in total energy of taking an electron from one atom's O 1s, In 3d, Ga 2p or Zn 2p shell and out of the cell, while the valence electrons relax, without spin, and the atoms and the other core electrons are held. That cost less the 1s level's depth is set against its mean over eight O, or two atoms of that metal, drawn at random from the perfect cell, and the difference is added to the initial-state shift. A defect's cell is aligned with the perfect one on the levels of the half of the atoms that lie furthest from the defect. The atoms described are any hydroxyl's O, the nearest metal to any H on metal and, where electrons are trapped, the nearby metal or pair of metals whose spheres gain most s electrons in r²SCAN. Beside an H, those must also match the metals that hold the electrons in our DFT code. If that leaves no O or no metal, the most changed one is added, which is that within 4 Å whose 1s level the defect moves most, up or down. In, Ga and Zn count as bonded to O within 2.65, 2.35 and 2.5 Å, and to H within 2.45, 2.2 and 2.25, and H to O within 1.3.", "film's_making": "The film is modelled by 7 cubic, periodic and stoichiometric cells of 174 atoms, with no surface and no hydrogen of their own. A learned potential cooled each from a melt, at 10 K/ps from 1,900 to 700 K, at no pressure. 1 more of this film's cells was dropped for beginning to crystallise. r²SCAN relaxed the cells to zero pressure, though a cube keeps a shear stress of about 1 GPa, and aged them: it put a vacancy (neutral, and +2) or a proton at each O, or a hydride beside each metal atom, relaxed, undid that and relaxed again, and kept any form that was over 0.04 eV lower with no O–O or metal–metal bond. A wider search can still find lower ones. A sputtered or ALD film isn't made so, and its structure may differ.", "known_errors": "An initial-state shift can have the wrong sign beside a defect: in our first 450 or so defects, r²SCAN's hole added 0.4 to 1.0 eV at a hydroxyl, and took 0.3 to 1.0 eV from a metal with trapped electrons, 0.2 ± 0.1 from a hydride's metal and 0.1 ± 0.2 from an O beside a vacancy. Beside a charged defect that was alone, with no free carriers, the shifts would be roughly 0.2 eV higher for each positive charge and lower for each negative one, which can be 100% of them, and that isn't added. The few drawn atoms leave the zero of the shifts with a hole unsure by about 0.04 eV, or 8% of a shift of 0.5 eV. In five defects' cells, a cutoff of 600 eV or four k-points moved r²SCAN's shifts by at most 0.01 eV, or 2% of their mean size. Between gases, such shifts were within about 5% of those of PySCF with all electrons, though each metal had only two or three gases. No larger cell was tried, and no second code has repeated a film.", "lab_check": "Against hydroxyls' measured O 1s shifts in eight crystalline hydroxides and oxyhydroxides, r²SCAN's were 14% (0.16 eV) off on average, mostly too small, which passes our bar of 25%. LAK's and HSE06's were 12% off. In amorphous InGaZnO₄, ZnGa₂O₄ and ZnAl₂O₄, seven separations of O 1s from a metal's line, less the same in that metal's own oxide, were 92% (0.23 eV) off in r²SCAN, which misses that bar, though the sources themselves scatter by 0.1 to 0.3 eV. The shifts of metal–metal bonds in GaSe and InSe had the right sign and were 33% too small, but are too few for a test. No shift at a vacancy or a hydride was checked.", "series": "XPS shifts: added H atoms in amorphous In–Ga–Zn oxide (In:Ga:Zn = 4:1:1)", "cell": {"name": "cell 5, site 165", "atoms_with_no_defect": "In48 Ga12 Zn12 O102", "side_Å": 13.17, "film's_density_g/cm³": 6.37}, "charge": "−1", "hydrogen_is": "a hydroxyl", "atoms_within_4_Å_of_the_defect_or_described_below,_by_their_numbers_in_this_cell,_xyz_in_Å": "H 174: 0.00 0.00 0.00; O 127: 0.53 -0.57 -0.59; O 76: -0.64 1.00 1.37; In 32: 1.41 -1.87 0.94; In 17: -1.60 2.14 -0.12; In 43: 0.91 0.70 -2.50; O 165: 0.01 2.33 -1.50; O 170: 2.22 -0.01 2.05; O 91: -0.03 -1.91 2.48; In 36: -1.42 -0.34 2.80; O 116: -2.97 0.78 -1.02; In 25: 3.12 1.05 0.49; In 31: 0.83 1.93 2.60; O 88: 2.89 0.73 -1.58; O 124: -0.53 -0.58 -3.52; O 90: -3.07 -1.12 1.70; O 75: 2.77 -2.37 -0.65; O 134: 0.43 -3.71 0.30; O 139: -2.70 -2.42 -1.22; In 30: 1.32 3.72 0.31; In 15: -3.84 -0.96 -0.13", "about_this_form": ["Its H is bonded as at charge +1, and metals nearby trap the two further electrons. Except in Ga-rich films with no In, such forms nearly always lie over their site's form at +1 in HSE06, even with the Fermi level at the conduction edge.", "The film doesn't go back once this defect is undone, so its changes include a lasting rearrangement."], "atoms": [{"line": "O 1s of atom 127", "is": "a hydroxyl's O", "neighbours_(and_how_many_O_each_metal_has)": "In at 2.20 Å (6 O), In at 2.32 Å (6 O); H at 0.980 Å", "from_the_defect_Å": 0.98, "in_the_perfect_film": "In at 2.05 Å (5 O), In at 2.06 Å (5 O), In at 2.06 Å (6 O)", "moved_from_there_Å": 3.75, "initial-state_shift_in_r²SCAN_eV": -0.12, "of_which_the_change_from_the_perfect_film_eV": 0.42, "shift_with_the_hole_eV": {"r²SCAN": 0.5, "LAK": 0.66, "HSE06": 0.46}}, {"line": "In 3d of atom 30", "is": "a metal with a share of the trapped electrons", "neighbours": "O at 2.10, 2.12, 2.17 and 2.63 Å; nearest metal In at 2.95 Å", "from_the_defect_Å": 3.96, "in_the_perfect_film": "O at 2.06, 2.06, 2.11, 2.12, 2.52 and 2.54 Å; nearest metal In at 3.32 Å", "moved_from_there_Å": 0.51, "s_electrons_gained_in_r²SCAN": 0.12, "initial-state_shift_in_r²SCAN_eV": 0.29, "of_which_the_change_from_the_perfect_film_eV": 0.6, "shift_with_the_hole_eV": {"r²SCAN": -0.35, "LAK": -0.37, "HSE06": -0.38}}], "other_atoms_within_4_Å": {"columns": "the atom (and its neighbours), its distance from the defect in Å, its initial-state shift in r²SCAN, and the change in that from the perfect film, in eV", "rows": ["O 76 (In3) 1.81 -0.19 0.33", "In 32 (6 O, was 5 O) 2.53 0.07 -0.18", "In 17 (6 O) 2.67 -0.26 -0.12", "In 43 (6 O) 2.75 0.10 0.02", "O 165 (In4) 2.77 0.14 -0.17", "O 170 (In3Ga, was In2Ga) 3.03 0.35 0.37", "O 91 (In2Ga) 3.13 0.03 0.00", "In 36 (6 O) 3.16 -0.46 0.10", "O 116 (In4) 3.23 0.02 -0.04", "In 25 (4 O, was 5 O) 3.33 0.53 0.69", "In 31 (5 O) 3.34 0.36 0.58", "O 88 (In4, was In3) 3.37 0.04 -0.05", "O 124 (In4) 3.61 0.20 -0.01", "O 90 (In2Zn) 3.69 -0.53 0.07", "O 75 (In4) 3.70 -0.20 -0.14", "O 134 (In4) 3.75 -0.33 -0.14", "O 139 (In3Ga, was In3) 3.83 -0.18 0.01", "In 15 (5 O) 3.96 -0.07 0.05"]}, "initial-state_shifts_in_r²SCAN_of_the_cell's_101_O_other_than_a_hydroxyl's": {"mean_change_from_the_perfect_film_of_the_11_within_4_Å_eV": 0.02, "greatest_eV": {"here": 0.84, "at_the_same_sites_in_the_perfect_film": 0.86}, "number_over_+0.8_eV": {"here": 1, "at_the_same_sites_in_the_perfect_film": 1}}, "rough_addition_to_the_shifts_beside_the_defect_if_it_were_alone,_with_no_background_or_free_carriers,_as_a_point_charge_in_the_film's_calculated_static_permittivity_eV": -0.18, "mean_seconds_for_one_hole_on_16_vCPUs,_with_the_last_two_starting_from_r²SCAN's_orbitals": {"the start in PBEsol": 303, "r²SCAN": 523, "LAK": 680, "HSE06": 2986}, "run_times": ["r²SCAN ground state, with core levels and field gradients, in VASP, 2 runs (174 to 175 atoms): 583 to 937 s each on 16 vCPUs (AMD EPYC).", "single points with a core hole in r²SCAN, then LAK, then HSE06, in VASP, 2 runs (175 atoms): 4,226 to 4,762 s each on 16 vCPUs (Intel Xeon).", "LAK ground state, with core levels and field gradients, in VASP (175 atoms): 1,099 s on 16 vCPUs (AMD EPYC).", "HSE06 ground state, with core levels and field gradients, in VASP (175 atoms): 3,171 s on 16 vCPUs (AMD EPYC)."]}